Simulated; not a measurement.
{"formula": "MnGaAlSe4", "space_group": "I-4", "property": "lattice thermal conductivity", "of": {"temperature_K": 300}, "method": {"name": "the phonons' Boltzmann equation with three-phonon, four-phonon and isotope scattering but none by spins, and wave-like tunnelling between branches, on forces from r²SCAN+rVV10", "program": "The DFT code, phono3py 4.13 and FourPhonon 1.3, with our own scripts for the force constants", "known_error": "In our test of r²SCAN near 300 K on 44 crystals that are bonded in three dimensions, it lay typically 13% above single crystals' measured values and 50% above polycrystals', and one in ten was off by a factor of 2. None of those was a metal or a magnet, or held hydrogen."}, "notes": ["Ga and Al are ordered here on sites with like surroundings, over which a real sample may mix them at random. The conductivity is the ordered model's. Scattering by disorder is left out, so the disordered alloy's may be several times lower, above all where it mixes unlike masses.", "The conductivity is a mean over directions, for the perfect lattice as it is at 0 K, whether or not that survives to this temperature.", "The force constants were fitted to the forces in 100 randomly displaced supercells, with Born charges found by perturbation theory with PBEsol+U, on the crystal as relaxed in that, with a U of 3.9 eV on Mn.", "The strongest bonds set the cubic forces' share, which says little of a loosely held atom.", "The carriers' medians are weighted by the heat that each mode carries, and that of the free path needn't be the product of the other two. These medians follow whichever modes still carry the heat, so more scattering can raise them.", "Branches are counted from the lowest at each wavevector.", "The phonons' mesh has 1,694 wavevectors, and a listed mode's share of the heat is that of all its equivalent wavevectors together. The modes nearest Γ also stand for the longer waves that the mesh misses, so their shares, and those of the lowest frequencies, depend on the mesh.", "Tunnelling between branches is in the conductivity, and is left out of the shares of the heat and of the medians.", "The grains' walls are taken to scatter every phonon. The values by axis within one grain include tunnelling.", "The heat capacity and the diffusivity too are the vibrations' alone.", "Wavevectors q are in the reciprocal axes of the conventional cell.", "The remaining notes are on the crystal's structure and ground state.", "Without a U, the gap in r²SCAN+rVV10 of a compound with moments on an open d shell can be several times too narrow.", "r²SCAN+rVV10 can choose the wrong magnetic order, or give one to a crystal that really has none."], "values": {"conductivity_W_per_m_K": 6.6, "conductivity_by_axis_W_per_m_K": {"a": 5.9, "b": 5.9, "c": 7.8}, "isotopically_pure_conductivity_W_per_m_K": 6.7, "conductivity_in_100_nm_grains_W_per_m_K": 3.5, "conductivity_by_axis_within_one_100_nm_grain_W_per_m_K": {"a": 3.2, "b": 3.2, "c": 4.2}, "frequency_below_which_heat_is_carried_in_100_nm_grains_cm-1": {"50%": 49, "90%": 97}, "percent_of_heat_by_the_lowest_three_branches_in_100_nm_grains": 75, "lattice_thermal_diffusivity_mm2_per_s": 4.2, "isochoric_heat_capacity_MJ_per_m3_K": 1.56, "heat_carriers": {"median_free_path_nm": 87, "median_speed_km_per_s": 2.2, "median_lifetime_ps": 36, "percent_of_heat_capacity_that_carries_half_the_heat": 1.2}, "frequency_below_which_heat_is_carried_cm-1": {"50%": 39, "90%": 84}, "percent_of_heat_by_frequency_cm-1": {"0 to 20": 20, "20 to 30": 16, "30 to 40": 15, "40 to 50": 19, "50 to 60": 11, "60 to 70": 5, "70 to 80": 3, "80 to 90": 3, "90 to 100": 3, "over 100": 5}, "percent_of_heat_by_branch": {"1": 34, "2": 28, "3": 24, "4": 2, "5": 2, "6": 2, "7 to 21": 8}, "modes_that_carry_the_most_heat": [{"branch": 3, "at": "q = (1/11, 0, 1/7)", "equivalent_wavevectors": 8, "frequency_cm-1": 29, "speed_km_per_s": 4.0, "lifetime_ps": 64, "percent_of_heat": 2.8}, {"branch": 1, "at": "q = (1/11, 0, 0)", "equivalent_wavevectors": 4, "frequency_cm-1": 12, "speed_km_per_s": 2.3, "lifetime_ps": 290, "percent_of_heat": 2.7}, {"branch": 3, "at": "q = (1/11, 0, 0)", "equivalent_wavevectors": 4, "frequency_cm-1": 19, "speed_km_per_s": 3.5, "lifetime_ps": 120, "percent_of_heat": 2.6}, {"branch": 2, "at": "q = (1/11, 0, 1/7)", "equivalent_wavevectors": 8, "frequency_cm-1": 18, "speed_km_per_s": 2.6, "lifetime_ps": 110, "percent_of_heat": 2.1}, {"branch": 2, "at": "q = (1/11, 0, 0)", "equivalent_wavevectors": 4, "frequency_cm-1": 14, "speed_km_per_s": 2.6, "lifetime_ps": 180, "percent_of_heat": 2.0}, {"branch": 1, "at": "q = (1/11, 0, 1/7)", "equivalent_wavevectors": 8, "frequency_cm-1": 12, "speed_km_per_s": 1.8, "lifetime_ps": 230, "percent_of_heat": 2.0}, {"branch": 3, "at": "q = (0, 0, 1/7)", "equivalent_wavevectors": 2, "frequency_cm-1": 16, "speed_km_per_s": 3.6, "lifetime_ps": 200, "percent_of_heat": 1.8}, {"branch": 1, "at": "q = (1/11, 1/11, 1/7)", "equivalent_wavevectors": 8, "frequency_cm-1": 17, "speed_km_per_s": 2.2, "lifetime_ps": 140, "percent_of_heat": 1.7}], "heat_capacity_weighted_anharmonic_linewidth_percent_of_frequency": 0.91, "cubic_forces_at_classical_thermal_displacements_percent_of_harmonic": 18, "four_phonon_percent_of_heat_carrying_phonons_scattering": 8, "tunnelling_percent_of_conductivity": 1}, "structure": {"cell": {"a": 5.668, "c": 10.735}, "sites": [["Mn", "2a", 0, 0, 0], ["Ga", "2b", 0, 0, 0.5], ["Al", "2c", 0, 0.5, 0.25], ["Se", "8g", 0.2343, 0.2471, 0.6352]], "relaxed_in": "r²SCAN+rVV10", "starting_structure": "a calculated one from the Open Quantum Materials Database"}, "ground_state": {"method": "r²SCAN+rVV10", "program": "dft", "energy_above_hull_meV_per_atom": 0, "magnetic_order": "antiferromagnetic"}, "notes_on_the_results": {"notes": ["The forces are those of the antiferromagnetic state that was calculated, at 0 K. Its spins then have less symmetry than the crystal, so the fit averages the force constants over their domains, and misses the harmonic forces by 0.8%. Heat that the spins carry is left out, and so is their scattering of phonons. That scattering would lower the lattice's part, above all where the spins are disordered. In our test at 300 K, MnF₂, MnO and MnTe, and NiO and Fe₂O₃ with a U, came out at 0.7 to 1.4 times their measured conductivities, but Cr₂O₃ at 3.4 times.", "The conductivity would be 9% higher without four-phonon scattering, and 1% lower in the relaxation-time approximation.", "Our own correction for the longest sound waves, which phono3py's mesh samples poorly, gives 10% of the conductivity.", "By the fitted force constants, the lowest optical mode at Γ is 78 cm⁻¹, with 74% of its kinetic energy on Se and 18% on Mn; and the lowest mode of the waves that double the cell, at q = (1/2, 0, 1/2), is 46 cm⁻¹, with 64% of its kinetic energy on Se, 16% on Ga and 14% on Mn. A mode can be low because its atoms are heavy, so these shares needn't show which atom is held most loosely.", "A separate calculation of its harmonic spectrum, by frozen waves, found no imaginary mode at its own wavevectors."]}, "run_times": {"this_property": ["Drawing of randomly displaced supercells: 2 s on 4 vCPUs (AMD EPYC).", "r²SCAN+rVV10 single point, 104 runs (spin-polarised): from 20 s (42 atoms, 6 k-points) to 84 s (70 atoms, 2×2×2 k-mesh) on 16 vCPUs, summing to 69 min.", "PBEsol+U single point (14 atoms, 32 k-points, spin-polarised): 20 s on 4 vCPUs (AMD EPYC).", "PBEsol+U single point (14 atoms, 126 k-points, spin-polarised): 21 s on 16 vCPUs (Intel Xeon).", "PBEsol+U relaxation (14 atoms, 32 k-points, spin-polarised, 5 steps): 17 s on 16 vCPUs (AMD EPYC).", "PBEsol+U single point with band energies, 3 runs (14 atoms, 126 k-points, spin-polarised): from 23 s (bands at 15 k-points) to 48 s (bands at 115 k-points) on 16 vCPUs (AMD EPYC), summing to 1.7 min.", "PBEsol+U DFPT permittivity and Born charges with their ground state (14 atoms, 60 k-points, further k-points of its own for the field's response, spin-polarised): 80 s on 16 vCPUs (AMD EPYC).", "phono3py and FourPhonon, phonon Boltzmann transport with three-phonon scattering and randomly sampled four-phonon processes, after a fit of force constants to given forces (7 atoms, 1,694 three-phonon q-points): 4.7 min on 16 vCPUs (Intel Xeon).", "Together these used 21 vCPU-hours."]}}